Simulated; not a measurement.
{"formula": "C13H15Cl4NO4", "space_group": "P2_1", "property": "orbital make-up of the electronic states", "method": {"name": "r²SCAN+rVV10, with Löwdin's projections of the states", "program": "our DFT code", "known_error": "In our tests on 61 crystals, our DFT code and VASP agreed within 0.05 eV on a centre and 1 point on a share nine times in ten, but another choice of orbitals often changes a share by 10 to 60% of itself, and typically moves a centre by 0.1 eV, or by 0.3 for an early metal's d and 0.7 for a metal's p."}, "notes": ["Our DFT code projects the states on free atoms' orbitals, made orthogonal by Löwdin's method, and our own script averages over energy, so counts and shares are approximate.", "A shell's centre is the mean energy of the middle 80% of its filled states, over all its element's atoms, and its marks are the means around their 10% and 90% points. Its count includes its share of the bonds, so a formally empty shell has one too.", "Energies are from the valence-band top, and states are counted down to −12 eV. A shell may have gaps between its marks, so its centre is a mean and needn't be a level. Weight in a distant band can pull a mark far out, and the centre too.", "The shares of the highest filled and the lowest empty state are means over any states that are degenerate with them. Those within 0.3 eV can differ, since a flatter band nearby can outweigh that state.", "The rest of the states lies in shells that aren't named, such as most elements' outer s, or in no orbital, as between the atoms.", "The remaining notes are on the crystal's structure and ground state.", "In a crystal of molecules, the gap in r²SCAN+rVV10 was typically 35 to 45% narrower than by G₀W₀ in our tests."], "caution": "Some of these results are doubtful; see the notes after them.", "structure": {"cell": {"a": 8.811, "b": 6.351, "c": 14.279, "beta": 93.1}, "sites": [["C", "2a", 0.0026, -0.0169, 0.3001], ["C", "2a", 0.0303, 0.3385, 0.6301], ["C", "2a", 0.072, 0.7778, 0.8131], ["C", "2a", 0.1043, 0.6311, 0.7323], ["C", "2a", 0.1714, 0.3461, 0.5901], ["C", "2a", 0.244, 0.6415, 0.6905], ["C", "2a", 0.254, 0.259, 0.9738], ["C", "2a", 0.277, 0.5, 0.6195], ["C", "2a", 0.2812, 0.4281, 0.0485], ["C", "2a", 0.2847, 0.0405, 0.0138], ["C", "2a", 0.3471, 0.2972, 0.8888], ["C", "2a", 0.363, 0.7897, 0.7304], ["C", "2a", 0.4479, 0.5331, 0.3035], ["H", "2a", 0.0222, 0.2499, 0.9973], ["H", "2a", 0.0661, 0.1524, 0.8898], ["H", "2a", 0.0665, 0.4175, 0.9112], ["H", "2a", 0.2065, 0.0035, 0.0682], ["H", "2a", 0.208, 0.4032, 0.107], ["H", "2a", 0.2592, 0.5845, 0.019], ["H", "2a", 0.2753, 0.9213, 0.9588], ["H", "2a", 0.3085, 0.1931, 0.8315], ["H", "2a", 0.3392, 0.4607, 0.8658], ["H", "2a", 0.3566, 0.4242, 0.2824], ["H", "2a", 0.3989, 0.4205, 0.0762], ["H", "2a", 0.3999, 0.0374, 0.0458], ["H", "2a", 0.4188, 0.624, 0.3642], ["H", "2a", 0.466, 0.2614, 0.9072], ["H", "2a", 0.4717, 0.6358, 0.2451], ["O", "2a", 0.0506, 0.6879, 0.8901], ["O", "2a", 0.0709, 0.9703, 0.7971], ["O", "2a", 0.4179, 0.9155, 0.6663], ["O", "2a", 0.4056, 0.7882, 0.8125], ["N", "2a", 0.0886, 0.2694, 0.9402], ["Cl", "2a", 0.1008, 0.6553, 0.4073], ["Cl", "2a", 0.1817, -0.0178, 0.2566], ["Cl", "2a", 0.2109, 0.1734, 0.5027], ["Cl", "2a", 0.4493, 0.5085, 0.5682]], "relaxed_in": "r²SCAN+rVV10", "starting_structure": "a measured one from the Crystallography Open Database"}, "values": {"filled_shells": {"C 2p": {"electrons_per_atom": 2.6, "centre_eV": -4.8, "lower_mark_eV": -9.0, "upper_mark_eV": -1.5}, "H 1s": {"electrons_per_atom": 0.7, "centre_eV": -5.23, "lower_mark_eV": -10.7, "upper_mark_eV": -2.5}, "O 2p": {"electrons_per_atom": 4.5, "centre_eV": -3.14, "lower_mark_eV": -7.1, "upper_mark_eV": -0.6}, "N 2p": {"electrons_per_atom": 4.0, "centre_eV": -6.75, "lower_mark_eV": -8.7, "upper_mark_eV": -2.9}, "Cl 3p": {"electrons_per_atom": 5.0, "centre_eV": -3.07, "lower_mark_eV": -6.4, "upper_mark_eV": -1.0}}, "shares_within_0.3_eV_of_the_valence_band_top_percent": {"C 2p": 41, "O 2p": 31, "Cl 3p": 25, "N 2p": 1, "the rest": 1}, "shares_within_0.3_eV_of_the_conduction_band_bottom_percent": {"C 2p": 75, "O 2p": 12, "Cl 3p": 5, "H 1s": 1, "the rest": 6}, "shares_of_the_highest_filled_state_percent": {"C 2p": 41, "O 2p": 33, "Cl 3p": 23, "N 2p": 1, "the rest": 1}, "shares_of_the_lowest_empty_state_percent": {"C 2p": 76, "O 2p": 12, "Cl 3p": 5, "H 1s": 1, "the rest": 7}}, "ground_state": {"method": "r²SCAN+rVV10", "program": "our DFT code", "energy_above_hull_meV_per_atom": 245, "magnetic_order": "none"}, "notes_on_the_results": {"notes": ["What a shell has below the lowest energy that is counted, as in the 2s bands of N, O and F, is left out, so its count can be short. That limit may run through a band here, so the marks and centres of H 1s may depend on it.", "The remaining notes are on the crystal's structure and ground state.", "Its volume ends 7% smaller than in the measured structure from which it began. The calculation leaves out thermal and zero-point expansion."]}, "run_times": {"this_property": ["Our DFT code, r²SCAN+rVV10 single point with density of states (74 atoms, 36 k-points, 252-point k-mesh for the density of states): 3.0 min on 16 vCPUs (AMD EPYC)."]}}